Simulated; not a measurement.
{"formula": "Y4O4Se3", "space_group": "Amm2", "property": "spin–orbit splittings at the band edges", "method": {"name": "r²SCAN with spin–orbit coupling", "program": "dft", "known_error": "In our tests on 11 semiconductors with no atom heavier than tellurium, r²SCAN's split-off energies were typically 5% under the measured ones (in Carrier and Wei, arXiv:cond-mat/0403409), while its gaps are usually too narrow, and its spin splittings have had only one test against measurement (Sakano et al., arXiv:1205.3005)."}, "notes": ["The bands, and so the gap, were made self-consistent with spin–orbit coupling, with no atom moved.", "Coordinates of k are in the reciprocal axes of the conventional cell.", "The remaining notes are on the crystal's structure and ground state.", "The gap in r²SCAN is typically 20 to 30% too narrow, by our tests."], "structure": {"cell": {"a": 8.306, "b": 3.843, "c": 12.414}, "sites": [["Y", "2a", 0, 0, 0], ["Y", "2b", 0.5, 0, 0.016], ["Y", "4c", 0.2378, 0, 0.676], ["O", "2a", 0, 0, 0.5861], ["O", "2b", 0.5, 0, 0.6126], ["O", "4c", 0.2451, 0, 0.0816], ["Se", "2a", 0, 0, 0.3105], ["Se", "4c", 0.3521, 0, 0.3504]], "relaxed_in": "r²SCAN", "starting_structure": "a calculated one from the Alexandria database"}, "values": {"r²SCAN_gap_without_the_coupling_eV": 1.52, "r²SCAN_gap_with_the_coupling_eV": 1.52, "valence_top_at": "zone-boundary point k = (0.5, 0, 0)", "conduction_bottom_at": "zone-boundary point k = (0.5, 0, 0)", "valence_spin_splitting_meV": 0, "valence_spin_splitting_coefficient_α_eV_Å": "under 0.05", "conduction_spin_splitting_meV": 0, "conduction_spin_splitting_coefficient_α_eV_Å": 0.07}, "ground_state": {"method": "r²SCAN", "program": "dft", "energy_above_hull_meV_per_atom": 1, "magnetic_order": "none"}, "notes_on_the_results": {"notes": ["Without the coupling, neither edge is a threefold level that lies clear of the other bands, so no split-off energy is given.", "Spins at the valence edge: the band's two branches lie within 1 meV of each other. Near the zone-boundary point k = (0.5, 0, 0) they have no splitting that is linear in k, or one with a coefficient under 0.05 eV Å. The fit gives about 0.034, which is too small to be resolved here.", "Spins at the conduction edge: the band's two branches lie within 1 meV of each other. Near the zone-boundary point k = (0.5, 0, 0) they part by 2αk, with a linear coefficient α of 0.07 eV Å along [1 0 0] and next to nothing across it. The spins keep mostly to one axis, along [0 1 0]. Their component along it makes up 97% of their squared length, with each direction of k weighted by its splitting squared. Rashba's pattern makes up 66% of the spins' squared length, with the same weights."]}, "run_times": {"this_property": ["r²SCAN+SOC single point with band energies (11 atoms, 48 k-points, with a search for the band edges over many further k-points): 38 s on 16 vCPUs (AMD EPYC)."]}}